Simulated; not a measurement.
{"formula": "LaNiAl9", "space_group": "P6_3/mmc", "property": "relaxed structure and formation energy", "method": {"name": "r²SCAN", "program": "dft", "known_error": "On alloys and other crystals with few anions or none in our tests, it missed measured formation enthalpies by 0.05 eV per atom and volumes by 1.5% on average. Its competing phases and elements may have used any of our builds. Put on one zero, their energies agreed within 0.13 meV per atom in nine of ten, but about one magnetic run in fifty ended in another state."}, "notes": ["A learned potential took the relaxation's first steps, and DFT finished it. No distortion of lower symmetry was looked for, except any that an order of spins or orbitals brings, so the crystal may be unstable against one.", "The hull is built from a list of measured and predicted phases of these elements, in the same method. Most of those were relaxed by a learned potential and then loosely by DFT, which in a few left the potential's cell as it was.", "In our tests the cohesive energies of 22 transition metals missed by 0.4 eV per atom on average, and a compound carries its elements' errors in proportion.", "The states at the Fermi level are averaged over about 0.1 eV.", "A label such as Al1 counts that element's sites, in the structure's order.", "The formation energy is relative to double hcp La, ferromagnetic fcc Ni and fcc Al.", "Our list of phases has no other structure of this formula, so none was compared."], "values": {"formation_energy_eV_per_atom": -0.316, "energy_above_hull_meV_per_atom": 17, "cohesive_energy_eV_per_atom": 4.04, "band_gap_eV": 0.0, "states_at_fermi_level_per_eV_per_atom": 0.41, "unenhanced_sommerfeld_coefficient_mJ_per_K2_per_mol_of_atoms": 0.97, "density_g_per_cm3": 3.78, "volume_Å3_per_atom": 17.6, "magnetic_order": "none", "dimensions_of_bonding": 3, "is_polar": false, "nearest_neighbours_Å": {"Ni–Al": 2.47, "La–Al": 3.29}, "neighbours": {"La": "18 Al (6 at 3.29, 6 at 3.45 and 6 at 3.74 Å) and 2 La at 4.02 Å", "Ni": "9 Al at 2.47 Å [tricapped trigonal prism]", "Al1": "1 Ni at 2.47 Å, 10 Al (4 at 2.75, 4 at 2.87 and 2 at 3.18 Å) and 2 La at 3.74 Å", "Al2": "1 Ni at 2.47 Å, 8 Al at 2.72 to 2.87 Å and 2 La at 3.29 and 3.45 Å"}, "lowest_mixture_of_other_formulas": [{"formula": "LaNiAl6", "space_group": "P4/mmm", "share_of_atoms": 0.727, "formation_energy_eV_per_atom": -0.458, "structure_is_from": "Alexandria"}, {"formula": "Al", "share_of_atoms": 0.273}], "energy_above_that_mixture_meV_per_atom": 17}, "structure": {"cell": {"a": 7.457, "c": 8.041}, "sites": [["La", "2b", 0, 0, 0.25], ["Ni", "2c", "1/3", "2/3", 0.25], ["Al", "6h", 0.5246, 0.0492, 0.25], ["Al", "12k", 0.2093, 0.4186, 0.0159]], "relaxed_in": "r²SCAN", "before_relaxation": {"source": "a guess, made by putting other elements into another crystal's structure, and relaxing or resizing it with learned potentials", "space_group": "P6_3/mmc", "cell": {"a": 7.444, "c": 8.042}, "sites": [["La", "2b", 0, 0, 0.25], ["Ni", "2c", "1/3", "2/3", 0.25], ["Al", "6h", 0.5249, 0.0498, 0.25], ["Al", "12k", 0.2093, 0.4186, 0.0163]]}}, "notes_on_the_results": {"notes": ["The relaxed crystal is itself among the listed phases, one built by analogy with a form of CaNiAl₉.", "No lower state came from starting with parallel or opposed spins."]}, "run_times": {"relaxation_and_ground_state": ["The learned potential PET-OMat, first guess at the structure, which DFT may not use (22 atoms): 7 s on 4 vCPUs (Intel Xeon).", "r²SCAN single point, 3 runs (22 atoms): from 10 s (180 k-points, light settings) to 18 s (3×3×3 k-mesh, spin-polarised) on 4 vCPUs (AMD EPYC), summing to 40 s.", "r²SCAN single point, 6 runs: from 5 s (22 atoms, 5×5×5 k-mesh, spin-polarised, light settings) to 26 s (44 atoms, 90 k-points, spin-polarised, light settings) on 16 vCPUs (AMD EPYC), summing to 78 s.", "r²SCAN relaxation (22 atoms, 5×5×5 k-mesh, 5 steps): 10 s on 16 vCPUs (AMD EPYC).", "r²SCAN single point with band energies (22 atoms, 135 k-points, bands at 72 k-points): 13 s on 16 vCPUs (AMD EPYC).", "Together these used 30 vCPU-minutes."]}}